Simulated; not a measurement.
{"formula": "AlCl3", "space_group": "R-3", "property": "spin–orbit splittings at the band edges", "method": {"name": "r²SCAN with spin–orbit coupling", "program": "dft", "known_error": "In our tests on 11 semiconductors with no atom heavier than tellurium, r²SCAN's split-off energies were typically 5% under the measured ones (in Carrier and Wei, arXiv:cond-mat/0403409), while its gaps are usually too narrow, and its spin splittings have had only one test against measurement (Sakano et al., arXiv:1205.3005)."}, "notes": ["The bands, and so the gap, were made self-consistent with spin–orbit coupling, with no atom moved.", "The crystal has an inversion, which with time reversal keeps every level twofold, so no band's spins are split.", "Coordinates of k are in the reciprocal axes of the conventional cell.", "The remaining notes are on the crystal's structure and ground state.", "The gap of a halide in r²SCAN+rVV10 is typically 25 to 35% too narrow, by our tests."], "structure": {"cell": {"a": 5.92, "c": 17.407}, "sites": [["Al", "6c", 0, 0, 0.1666], ["Cl", "18f", 0.0004, 0.3569, 0.4239]], "relaxed_in": "r²SCAN+rVV10", "starting_structure": "a calculated one from the Alexandria database"}, "values": {"r²SCAN_gap_without_the_coupling_eV": 6.05, "r²SCAN_gap_with_the_coupling_eV": 6.03, "valence_top_at": "near k = (0.09, 0.14, 0.01)", "conduction_bottom_at": "zone-boundary point k = (0, 0, 1.5)", "valence_spin_splitting_meV": 0, "valence_spin_splitting_coefficient_α_eV_Å": 0, "conduction_spin_splitting_meV": 0, "conduction_spin_splitting_coefficient_α_eV_Å": 0}, "ground_state": {"method": "r²SCAN+rVV10", "program": "dft", "energy_above_hull_meV_per_atom": 0, "magnetic_order": "none"}, "notes_on_the_results": {"notes": ["Without the coupling, neither edge is a threefold level that lies clear of the other bands, so no split-off energy is given."]}, "run_times": {"this_property": ["r²SCAN single point, 2 runs (8 atoms): 5 s (4×4×4 k-mesh) and 9 s (245 k-points) on 4 vCPUs (Intel Xeon).", "r²SCAN single point with band energies, 3 runs (8 atoms, 4×4×4 k-mesh): from 5 s (bands at 28 k-points) to 7 s (bands at 82 k-points) on 4 vCPUs (Intel Xeon), summing to 18 s.", "r²SCAN+SOC single point with band energies (8 atoms, 4×4×4 k-mesh, with a search for the band edges over many further k-points): 4 s on 16 vCPUs (Intel Xeon).", "Together these used 3.2 vCPU-minutes."]}}